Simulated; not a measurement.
{"formula": "Bi3InSn2Se8", "space_group": "C2/m", "property": "point defect", "of": {"defect": "Sn vacancy"}, "method": {"name": "HSE06 supercell at one k-point, with the atoms held where r²SCAN+rVV10 left them after a search in PBEsol, and corrected for its size", "program": "VASP 6.6.1, with our DFT code for the band gap and the permittivities, and pydefect 0.10.1 for the correction", "known_error": "This sort of defect wasn't checked systematically, but donors' levels deeper than 0.1 eV were 0.3 eV from measured ones on average, and anion vacancies' 0.5 eV."}, "notes": ["Charges from +2 to −2 were calculated, in a supercell of 70 atoms whose images lie 12.4 Å apart. There, at one mean-value k-point, away from Γ, VASP relaxed 31 defect structures with PBEsol, and then, with r²SCAN+rVV10, the best at each charge that the defect held. A relaxation stops, often at its first step in the second functional, once it is predicted to gain under 4 meV more in the first or 8 meV in the second, and that gain is counted. One that runs out of steps may have up to 50 meV left. The size correction (after Kumagai and Oba) uses a static permittivity of 26 to 69 by axis.", "At a charge of 0 or above, the vacancy's holes can bond the anions around it in many ways. So further starting structures brought those anions together, or moved one towards the empty site. The most promising new structures, if any, were also relaxed in r²SCAN+rVV10, and count where it finds them clearly lower. A still lower one isn't ruled out.", "The remaining notes are on the crystal's structure and ground state.", "Without spin–orbit coupling, the gap in r²SCAN+rVV10 of a compound of Pb, Bi or Po can be far wider than the real one, as it is in PbTe and Bi₂Te₃.", "With spin–orbit coupling a gap in r²SCAN+rVV10 is usually too narrow, so it needn't be nearer the real one than the gap without."], "caution": "Some of these results are doubtful; see the notes after them.", "structure": {"cell": {"a": 13.636, "b": 4.123, "c": 15.429, "beta": 114.09}, "sites": [["Bi", "2a", 0, 0, 0], ["Bi", "4i", 0.3495, 0, 0.1396], ["In", "2d", 0, 0.5, 0.5], ["Sn", "4i", 0.2819, 0, 0.6428], ["Se", "4i", 0.0028, 0, 0.1918], ["Se", "4i", 0.1184, 0, 0.4648], ["Se", "4i", 0.3354, 0, 0.9365], ["Se", "4i", 0.3397, 0, 0.3209]], "relaxed_in": "r²SCAN+rVV10", "starting_structure": "a calculated one from the Open Quantum Materials Database"}, "values": {"host_band_gap_eV": 0.65, "stable_charges": [2, -2], "further_charges_may_be_stable": true, "transition_levels": [{"charges": "+2/-2", "above_valence_band_eV": null, "below_conduction_band_eV": null}]}, "ground_state": {"method": "r²SCAN+rVV10", "program": "our DFT code", "energy_above_hull_meV_per_atom": 8, "magnetic_order": "none"}, "notes_on_the_results": {"notes": ["VASP then ran HSE06 on five of the defect's structures and on the perfect cell, with the atoms held. Those are the states that were stable in r²SCAN or might become so, and the hybrid hasn't tested any other charge. The valence-band top is the perfect cell's highest level, moved by r²SCAN's step from its k-point to the true top, and the gap of 0.7 eV is HSE06's by our DFT code. Spin–orbit coupling is left out, and may narrow that gap by up to about 1 eV.", "A hybrid can put a charge's structures and spins in another order than r²SCAN+rVV10 does, and tends to favour bonds between anions. So any other one that r²SCAN+rVV10 had relaxed was to be repeated too, if by r²SCAN+rVV10's differences of energy it would come within 0.2 eV of being stable in HSE06, or within 0.8 eV where it has more such bonds than r²SCAN+rVV10's choice. None came so near.", "As the Fermi level rises through the gap, the defect's charge goes from +2 to −2.", "At a charge of −2, its 5 nearest Se (at first 2.74 to 3.27 Å away) move by up to 0.1 Å outwards and 0.2 Å inwards. At a charge of +2, one Se atom nearby moves 2.2 Å, into the empty site, and then has 3 Se at 2.48 to 2.94 Å.", "At a charge of +2 it has in effect become Se on Sn's site beside a vacancy of Se. No barrier to that change was calculated, so a plain vacancy may persist, with other levels. Only the nearest neighbours are listed, so longer bonds may be left out.", "Separate calculations, on this crystal or similar ones, suggest that, at a charge of −1 or −2, the vacancy may have a lower structure than this search found, in which an atom of another element has left its own site for the empty one. So the values that this is estimated to change most aren't given, and others may be off by some tenths of an eV. The other values and notes are for the structures that were found, which may persist behind a barrier that wasn't calculated."]}, "run_times": {"this_property": ["Our DFT code, r²SCAN single point (14 atoms, 36 k-points): 12 s on 4 vCPUs (AMD EPYC).", "Our DFT code, r²SCAN single point (14 atoms, 135 k-points): 10 s on 16 vCPUs (Intel Xeon).", "Our DFT code, r²SCAN single point with band energies, 3 runs (14 atoms, 80 k-points): from 26 s (bands at 10 k-points) to 75 s (bands at 98 k-points) on 4 vCPUs (Intel Xeon), summing to 2.2 min.", "Our DFT code, r²SCAN single point with band energies, 3 runs (14 atoms): from 7 s (64 k-points, bands at 4 k-points) to 15 s (80 k-points, bands at 10 k-points) on 16 vCPUs, summing to 32 s.", "Our DFT code, HSE06 single point with band energies (14 atoms, 40 k-points, bands at 4 k-points): 3.2 min on 32 vCPUs (AMD EPYC).", "Our DFT code, r²SCAN DFPT Γ-point phonons, permittivity and Born charges with their ground state (14 atoms, 135 k-points, 270-point k-mesh for the density and further k-points of its own for the field's response): 5.9 min on 16 vCPUs (AMD EPYC).", "pydefect, finite-size charge corrections, 27 runs: 2 to 4 s each on 4 vCPUs, summing to 69 s.", "Its runs, timed or not, include those on the perfect crystal, and the semilocal search for the defect's structures."]}}